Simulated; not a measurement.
{"formula": "Na4Al3Ge3O12Cl", "space_group": "P-43n", "property": "band gap under pressure", "method": {"name": "r²SCAN, from cells of slightly less and more volume with the shape and atoms relaxed, at 0 K", "program": "dft", "known_error": "In our tests of r²SCAN on nine mostly stiff crystals without moments, the gap's dE/d ln V was on average 1.0 eV from the measured one and its dE/dP 7 meV per GPa, though a soft crystal's error per GPa can be many times that."}, "notes": ["The remaining notes are on the crystal's structure and ground state.", "The gap in r²SCAN is typically 20 to 30% too narrow, by our tests."], "values": {"gap_slope_with_pressure_meV_per_GPa": 54.2, "gap_slope_with_log_volume_eV": -3.05, "least_direct_gap_slope_with_log_volume_eV": -3.05, "hydrostatic_bulk_modulus_GPa": 56.4}, "structure": {"cell": {"a": 9.031}, "sites": [["Na", "8e", 0.1729, 0.1729, 0.1729], ["Al", "6c", 0.25, 0.5, 0], ["Ge", "6d", 0.25, 0, 0.5], ["O", "24i", 0.0746, 0.3572, 0.6434], ["Cl", "2a", 0, 0, 0]], "relaxed_in": "r²SCAN", "starting_structure": "a measured one from the Crystallography Open Database"}, "ground_state": {"method": "r²SCAN", "program": "dft", "energy_above_hull_meV_per_atom": 0, "band_gap_eV": 4.88, "magnetic_order": "none"}, "notes_on_the_results": {"notes": ["With 2% less and more volume (steps of 0.02 in ln V), and the shape and atoms relaxed, the pressure changes by +1.18 and −1.07 GPa, which is a bulk modulus of 56.4 GPa.", "The r²SCAN gap changes by +61 meV when squeezed and by −61 meV when stretched, so dE/d ln V is −3.05 eV and dE/dP is 54.2 meV per GPa.", "The gap stays direct, so the least direct gap has nearly the same slope."]}, "run_times": {"this_property": ["r²SCAN relaxation in a fixed cell, 3 runs (46 atoms, 54 k-points): from 21 s (2 steps) to 46 s (4 steps) on 16 vCPUs (AMD EPYC), summing to 1.7 min.", "r²SCAN single point with band energies, 3 runs (46 atoms, 3×3×3 k-mesh, bands at 6 k-points): 12 to 15 s each on 16 vCPUs (AMD EPYC), summing to 39 s.", "Together these used 38 vCPU-minutes."]}}